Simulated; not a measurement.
{"series": "On α-AlF₃(01-12) with one added AlF₃ unit, AlCl(CH₃)₂ hands one CH₃ after another to one Al atom", "what_changes": "the number that the atom has already", "about": "These values are gathered from the members' own records, and the series may have further members that aren't given here. A pair of members is compared in the methods that have both. The methods disagree on it if two put it in opposite orders, each by more than any stated margin, and it's otherwise too close to tell if one is within that margin. Signs are counted likewise. A percentage is null where the mean size is within the margin. Agreement between methods doesn't show that they're right.", "quantities": [{"quantity": "the barrier from the lowest earlier minimum on the surface to the saddle, in eV", "methods_and_checks": ["A model of a step in thermal atomic layer etching. Materials and reagents are varied systematically, so this pair needn't be a known or workable etch. A star marks what is bound to the surface. Each gas is the one written molecule, though some would condense or form dimers, as those of Al and Ga do strongly. Plane-wave PAW DFT on slabs in the DFT code, with no zero-point terms. A learned potential proposed the structures, r²SCAN+rVV10 converged them, and any other method is a single point on those. This sort missed our check against the temperatures at which chlorosilanes begin to exchange Cl for F on fluoride powders, which tests only an order. Over 14 cases, the path's highest point over the free reagent in r²SCAN+rVV10 put 16 of 22 like pairs (73%) in the measured order, where the mark was 75% and chance gives 50%. No other reagent or sort of surface was tested. Si(CH₃)₄, which doesn't react, lay above SiCl₄ on 5 of the 5 fluorides that have both values, where the mark was 5 of 6. No single step's measured barrier was found. RPBE has no dispersion term, so can put a state that dispersion binds, as it does a large adsorbed molecule, far too high. The methods' agreement is therefore also counted without it. A search with twice the effort and another seed led DFT to a highest saddle or a product over 0.1 eV lower in 8 of 28 repeated cases (by up to 1.19 eV), and to another sort of outcome in 3. On bare oxides alone, it found a lower one in 4 of 7. "], "members": [{"member": "0", "note": "F* + AlCl(CH₃)₂ → CH₃* + AlFCl(CH₃). Al goes to a terminal F of the same Al atom. The Al–F bond is already made at the path's start, and its forming may have a barrier. In r²SCAN+rVV10 this path's own products lie 0.2 eV above the saddle. No path was converged up to one of its minima, so a higher saddle may lie there. Its own record lists a doubt. It counts from the gas bound at another site.", "r²SCAN+rVV10": 1.92, "HSE06-D3(BJ)": 1.91, "rev-vdW-DF2": 1.81, "RPBE": 1.35, "ωB97M-V": 1.92}, {"member": "1", "note": "F* + AlCl(CH₃)₂ → CH₃* + AlFCl(CH₃). Al goes to a bridging F of the same Al atom. The Al–F bond is already made at the path's start, and its forming may have a barrier. In r²SCAN+rVV10 this path's own products lie 1.1 eV above the saddle. No path was converged up to one of its minima, so a higher saddle may lie there. Only a part of the step has a saddle."}, {"member": "2", "note": "F* + AlCl(CH₃)₂ → CH₃* + AlFCl(CH₃). Al goes to a terminal F that isn't bonded to that Al atom. The Al–F bond is already made at the path's start, and its forming may have a barrier. In r²SCAN+rVV10 this path's own products lie 0.8 eV above the saddle. Other bonds have also changed by the path's end. The forms with several ligands are from one search alone. Its own record lists a doubt.", "r²SCAN+rVV10": 1.71, "HSE06-D3(BJ)": 1.77, "rev-vdW-DF2": 1.8, "RPBE": 1.95, "ωB97M-V": 1.84}], "agreement": {"margin": 0.03, "all methods but RPBE": {"on_each_member's_sign": {"agree": 2, "disagree": 0}, "on_each_pair's_order": {"agree": 0, "disagree": 0, "too_close_to_tell": 1}}, "all methods": {"on_each_member's_sign": {"agree": 2, "disagree": 0}, "on_each_pair's_order": {"agree": 0, "disagree": 1}}, "HSE06-D3(BJ) against r²SCAN+rVV10": {"on_each_member's_sign": {"agree": 2, "disagree": 0}, "on_each_pair's_order": {"agree": 1, "disagree": 0}, "mean_difference": 0.025, "mean_absolute_difference_as_percent_of_the_mean_size": 1.9, "mean_absolute_difference_in_changes_between_members_as_percent_of_their_mean_size": 33.3}, "rev-vdW-DF2 against r²SCAN+rVV10": {"on_each_member's_sign": {"agree": 2, "disagree": 0}, "on_each_pair's_order": {"agree": 0, "disagree": 0, "too_close_to_tell": 1}, "mean_difference": -0.01, "mean_absolute_difference_as_percent_of_the_mean_size": 5.5, "mean_absolute_difference_in_changes_between_members_as_percent_of_their_mean_size": 95.2}, "ωB97M-V against r²SCAN+rVV10": {"on_each_member's_sign": {"agree": 2, "disagree": 0}, "on_each_pair's_order": {"agree": 1, "disagree": 0}, "mean_difference": 0.065, "mean_absolute_difference_as_percent_of_the_mean_size": 3.6, "mean_absolute_difference_in_changes_between_members_as_percent_of_their_mean_size": 61.9}, "RPBE against r²SCAN+rVV10": {"on_each_member's_sign": {"agree": 2, "disagree": 0}, "on_each_pair's_order": {"agree": 0, "disagree": 1}, "mean_difference": -0.165, "mean_absolute_difference_as_percent_of_the_mean_size": 22.3, "mean_absolute_difference_in_changes_between_members_as_percent_of_their_mean_size": 385.7}}}, {"quantity": "the largest rise on the whole way from the reactants to the products, any desorption included, in eV", "methods_and_checks": ["A model of a step in thermal atomic layer etching. Materials and reagents are varied systematically, so this pair needn't be a known or workable etch. A star marks what is bound to the surface. Each gas is the one written molecule, though some would condense or form dimers, as those of Al and Ga do strongly. Plane-wave PAW DFT on slabs in the DFT code, with no zero-point terms. A learned potential proposed the structures, r²SCAN+rVV10 converged them, and any other method is a single point on those. This sort missed our check against the temperatures at which chlorosilanes begin to exchange Cl for F on fluoride powders, which tests only an order. Over 14 cases, the path's highest point over the free reagent in r²SCAN+rVV10 put 16 of 22 like pairs (73%) in the measured order, where the mark was 75% and chance gives 50%. No other reagent or sort of surface was tested. Si(CH₃)₄, which doesn't react, lay above SiCl₄ on 5 of the 5 fluorides that have both values, where the mark was 5 of 6. No single step's measured barrier was found. RPBE has no dispersion term, so can put a state that dispersion binds, as it does a large adsorbed molecule, far too high. The methods' agreement is therefore also counted without it. A search with twice the effort and another seed led DFT to a highest saddle or a product over 0.1 eV lower in 8 of 28 repeated cases (by up to 1.19 eV), and to another sort of outcome in 3. On bare oxides alone, it found a lower one in 4 of 7. "], "members": [{"member": "0", "note": "F* + AlCl(CH₃)₂ → CH₃* + AlFCl(CH₃). Al goes to a terminal F of the same Al atom. The Al–F bond is already made at the path's start, and its forming may have a barrier. In r²SCAN+rVV10 this path's own products lie 0.2 eV above the saddle. No path was converged up to one of its minima, so a higher saddle may lie there. In r²SCAN+rVV10 it is the leaving molecule's desorption (with any later settling of the surface), after the exchange, from the most strongly bound state that a separate search found, into which no path was calculated. Along the path alone it's 2.12 eV. Its own record lists a doubt.", "r²SCAN+rVV10": 2.92, "HSE06-D3(BJ)": 2.77, "rev-vdW-DF2": 2.51, "RPBE": 1.64, "ωB97M-V": 2.82}, {"member": "1", "note": "F* + AlCl(CH₃)₂ → CH₃* + AlFCl(CH₃). Al goes to a bridging F of the same Al atom. The Al–F bond is already made at the path's start, and its forming may have a barrier. In r²SCAN+rVV10 this path's own products lie 1.1 eV above the saddle. No path was converged up to one of its minima, so a higher saddle may lie there. Only a part of the step has a saddle, so this path may rise further. Its own record lists a doubt.", "r²SCAN+rVV10": 3.03, "HSE06-D3(BJ)": 2.89, "rev-vdW-DF2": 2.62, "RPBE": 1.67, "ωB97M-V": 2.94}, {"member": "2", "note": "F* + AlCl(CH₃)₂ → CH₃* + AlFCl(CH₃). Al goes to a terminal F that isn't bonded to that Al atom. The Al–F bond is already made at the path's start, and its forming may have a barrier. In r²SCAN+rVV10 this path's own products lie 0.8 eV above the saddle. Other bonds have also changed by the path's end. The forms with several ligands are from one search alone. Other bonds changed too, so its value isn't this step's."}], "agreement": {"margin": 0.03, "all methods but RPBE": {"on_each_member's_sign": {"agree": 2, "disagree": 0}, "on_each_pair's_order": {"agree": 1, "disagree": 0}}, "all methods": {"on_each_member's_sign": {"agree": 2, "disagree": 0}, "on_each_pair's_order": {"agree": 0, "disagree": 0, "too_close_to_tell": 1}}, "HSE06-D3(BJ) against r²SCAN+rVV10": {"on_each_member's_sign": {"agree": 2, "disagree": 0}, "on_each_pair's_order": {"agree": 1, "disagree": 0}, "mean_difference": -0.145, "mean_absolute_difference_as_percent_of_the_mean_size": 4.9, "mean_absolute_difference_in_changes_between_members_as_percent_of_their_mean_size": 9.1}, "rev-vdW-DF2 against r²SCAN+rVV10": {"on_each_member's_sign": {"agree": 2, "disagree": 0}, "on_each_pair's_order": {"agree": 1, "disagree": 0}, "mean_difference": -0.41, "mean_absolute_difference_as_percent_of_the_mean_size": 13.8, "mean_absolute_difference_in_changes_between_members_as_percent_of_their_mean_size": 0.0}, "ωB97M-V against r²SCAN+rVV10": {"on_each_member's_sign": {"agree": 2, "disagree": 0}, "on_each_pair's_order": {"agree": 1, "disagree": 0}, "mean_difference": -0.095, "mean_absolute_difference_as_percent_of_the_mean_size": 3.2, "mean_absolute_difference_in_changes_between_members_as_percent_of_their_mean_size": 9.1}, "RPBE against r²SCAN+rVV10": {"on_each_member's_sign": {"agree": 2, "disagree": 0}, "on_each_pair's_order": {"agree": 0, "disagree": 0, "too_close_to_tell": 1}, "mean_difference": -1.32, "mean_absolute_difference_as_percent_of_the_mean_size": 44.4, "mean_absolute_difference_in_changes_between_members_as_percent_of_their_mean_size": 72.7}}}, {"quantity": "the saddle's energy from the gas, in eV", "methods_and_checks": ["A model of a step in thermal atomic layer etching. Materials and reagents are varied systematically, so this pair needn't be a known or workable etch. A star marks what is bound to the surface. Each gas is the one written molecule, though some would condense or form dimers, as those of Al and Ga do strongly. Plane-wave PAW DFT on slabs in the DFT code, with no zero-point terms. A learned potential proposed the structures, r²SCAN+rVV10 converged them, and any other method is a single point on those. This sort missed our check against the temperatures at which chlorosilanes begin to exchange Cl for F on fluoride powders, which tests only an order. Over 14 cases, the path's highest point over the free reagent in r²SCAN+rVV10 put 16 of 22 like pairs (73%) in the measured order, where the mark was 75% and chance gives 50%. No other reagent or sort of surface was tested. Si(CH₃)₄, which doesn't react, lay above SiCl₄ on 5 of the 5 fluorides that have both values, where the mark was 5 of 6. No single step's measured barrier was found. RPBE has no dispersion term, so can put a state that dispersion binds, as it does a large adsorbed molecule, far too high. The methods' agreement is therefore also counted without it. A search with twice the effort and another seed led DFT to a highest saddle or a product over 0.1 eV lower in 8 of 28 repeated cases (by up to 1.19 eV), and to another sort of outcome in 3. On bare oxides alone, it found a lower one in 4 of 7. "], "members": [{"member": "0", "note": "F* + AlCl(CH₃)₂ → CH₃* + AlFCl(CH₃). Al goes to a terminal F of the same Al atom. The Al–F bond is already made at the path's start, and its forming may have a barrier. In r²SCAN+rVV10 this path's own products lie 0.2 eV above the saddle. No path was converged up to one of its minima, so a higher saddle may lie there. Its own record lists a doubt.", "r²SCAN+rVV10": -0.35, "HSE06-D3(BJ)": -0.28, "rev-vdW-DF2": -0.15, "RPBE": 0.32, "ωB97M-V": -0.29}, {"member": "1", "note": "F* + AlCl(CH₃)₂ → CH₃* + AlFCl(CH₃). Al goes to a bridging F of the same Al atom. The Al–F bond is already made at the path's start, and its forming may have a barrier. In r²SCAN+rVV10 this path's own products lie 1.1 eV above the saddle. No path was converged up to one of its minima, so a higher saddle may lie there. Only a part of the step has a saddle."}, {"member": "2", "note": "F* + AlCl(CH₃)₂ → CH₃* + AlFCl(CH₃). Al goes to a terminal F that isn't bonded to that Al atom. The Al–F bond is already made at the path's start, and its forming may have a barrier. In r²SCAN+rVV10 this path's own products lie 0.8 eV above the saddle. Other bonds have also changed by the path's end. The forms with several ligands are from one search alone. Its own record lists a doubt.", "r²SCAN+rVV10": -0.58, "HSE06-D3(BJ)": -0.44, "rev-vdW-DF2": -0.16, "RPBE": 1.03, "ωB97M-V": -0.4}], "agreement": {"margin": 0.03, "all methods but RPBE": {"on_each_member's_sign": {"agree": 2, "disagree": 0}, "on_each_pair's_order": {"agree": 0, "disagree": 0, "too_close_to_tell": 1}}, "all methods": {"on_each_member's_sign": {"agree": 0, "disagree": 2}, "on_each_pair's_order": {"agree": 0, "disagree": 1}}, "HSE06-D3(BJ) against r²SCAN+rVV10": {"on_each_member's_sign": {"agree": 2, "disagree": 0}, "on_each_pair's_order": {"agree": 1, "disagree": 0}, "mean_difference": 0.105, "mean_absolute_difference_as_percent_of_the_mean_size": 22.6, "mean_absolute_difference_in_changes_between_members_as_percent_of_their_mean_size": 30.4}, "rev-vdW-DF2 against r²SCAN+rVV10": {"on_each_member's_sign": {"agree": 2, "disagree": 0}, "on_each_pair's_order": {"agree": 0, "disagree": 0, "too_close_to_tell": 1}, "mean_difference": 0.31, "mean_absolute_difference_as_percent_of_the_mean_size": 66.7, "mean_absolute_difference_in_changes_between_members_as_percent_of_their_mean_size": 95.7}, "ωB97M-V against r²SCAN+rVV10": {"on_each_member's_sign": {"agree": 2, "disagree": 0}, "on_each_pair's_order": {"agree": 1, "disagree": 0}, "mean_difference": 0.12, "mean_absolute_difference_as_percent_of_the_mean_size": 25.8, "mean_absolute_difference_in_changes_between_members_as_percent_of_their_mean_size": 52.2}, "RPBE against r²SCAN+rVV10": {"on_each_member's_sign": {"agree": 0, "disagree": 2}, "on_each_pair's_order": {"agree": 0, "disagree": 1}, "mean_difference": 1.14, "mean_absolute_difference_as_percent_of_the_mean_size": 245.2, "mean_absolute_difference_in_changes_between_members_as_percent_of_their_mean_size": 408.7}}}, {"quantity": "the adsorption energy, in eV", "methods_and_checks": ["A model of a step in thermal atomic layer etching. Materials and reagents are varied systematically, so this pair needn't be a known or workable etch. A star marks what is bound to the surface. Each gas is the one written molecule, though some would condense or form dimers, as those of Al and Ga do strongly. Plane-wave PAW DFT on slabs in the DFT code, with no zero-point terms. A learned potential proposed the structures, r²SCAN+rVV10 converged them, and any other method is a single point on those. This sort missed our check against the temperatures at which chlorosilanes begin to exchange Cl for F on fluoride powders, which tests only an order. Over 14 cases, the path's highest point over the free reagent in r²SCAN+rVV10 put 16 of 22 like pairs (73%) in the measured order, where the mark was 75% and chance gives 50%. No other reagent or sort of surface was tested. Si(CH₃)₄, which doesn't react, lay above SiCl₄ on 5 of the 5 fluorides that have both values, where the mark was 5 of 6. No single step's measured barrier was found. RPBE has no dispersion term, so can put a state that dispersion binds, as it does a large adsorbed molecule, far too high. The methods' agreement is therefore also counted without it. A search with twice the effort and another seed led DFT to a highest saddle or a product over 0.1 eV lower in 8 of 28 repeated cases (by up to 1.19 eV), and to another sort of outcome in 3. On bare oxides alone, it found a lower one in 4 of 7. "], "members": [{"member": "0", "note": "F* + AlCl(CH₃)₂ → CH₃* + AlFCl(CH₃). The gas is bound as an adduct, by its Al to the surface's F. Its own record lists a doubt.", "r²SCAN+rVV10": -2.27, "HSE06-D3(BJ)": -2.19, "rev-vdW-DF2": -1.96, "RPBE": -1.02, "ωB97M-V": -2.21}, {"member": "1", "note": "F* + AlCl(CH₃)₂ → CH₃* + AlFCl(CH₃). The gas is bound as an adduct, by its Al to the surface's F. Its own record lists a doubt.", "r²SCAN+rVV10": -2.26, "HSE06-D3(BJ)": -2.17, "rev-vdW-DF2": -1.93, "RPBE": -0.98, "ωB97M-V": -2.19}, {"member": "2", "note": "F* + AlCl(CH₃)₂ → CH₃* + AlFCl(CH₃). The gas is bound as an adduct, by its Al to the surface's F. The forms with several ligands are from one search alone. Its own record lists a doubt.", "r²SCAN+rVV10": -2.29, "HSE06-D3(BJ)": -2.21, "rev-vdW-DF2": -1.96, "RPBE": -0.91, "ωB97M-V": -2.24}], "agreement": {"margin": 0.03, "all methods but RPBE": {"on_each_member's_sign": {"agree": 3, "disagree": 0}, "on_each_pair's_order": {"agree": 0, "disagree": 0, "too_close_to_tell": 3}}, "all methods": {"on_each_member's_sign": {"agree": 3, "disagree": 0}, "on_each_pair's_order": {"agree": 0, "disagree": 1, "too_close_to_tell": 2}}, "HSE06-D3(BJ) against r²SCAN+rVV10": {"on_each_member's_sign": {"agree": 3, "disagree": 0}, "on_each_pair's_order": {"agree": 0, "disagree": 0, "too_close_to_tell": 3}, "mean_difference": 0.0833, "mean_absolute_difference_as_percent_of_the_mean_size": 3.7, "mean_absolute_difference_in_changes_between_members_as_percent_of_their_mean_size": null}, "rev-vdW-DF2 against r²SCAN+rVV10": {"on_each_member's_sign": {"agree": 3, "disagree": 0}, "on_each_pair's_order": {"agree": 0, "disagree": 0, "too_close_to_tell": 3}, "mean_difference": 0.323, "mean_absolute_difference_as_percent_of_the_mean_size": 14.2, "mean_absolute_difference_in_changes_between_members_as_percent_of_their_mean_size": null}, "ωB97M-V against r²SCAN+rVV10": {"on_each_member's_sign": {"agree": 3, "disagree": 0}, "on_each_pair's_order": {"agree": 0, "disagree": 0, "too_close_to_tell": 3}, "mean_difference": 0.06, "mean_absolute_difference_as_percent_of_the_mean_size": 2.6, "mean_absolute_difference_in_changes_between_members_as_percent_of_their_mean_size": null}, "RPBE against r²SCAN+rVV10": {"on_each_member's_sign": {"agree": 3, "disagree": 0}, "on_each_pair's_order": {"agree": 0, "disagree": 0, "too_close_to_tell": 3}, "mean_difference": 1.3, "mean_absolute_difference_as_percent_of_the_mean_size": 57.3, "mean_absolute_difference_in_changes_between_members_as_percent_of_their_mean_size": null}}}, {"quantity": "the reaction energy, in eV", "methods_and_checks": ["A model of a step in thermal atomic layer etching. Materials and reagents are varied systematically, so this pair needn't be a known or workable etch. A star marks what is bound to the surface. Each gas is the one written molecule, though some would condense or form dimers, as those of Al and Ga do strongly. Plane-wave PAW DFT on slabs in the DFT code, with no zero-point terms. A learned potential proposed the structures, r²SCAN+rVV10 converged them, and any other method is a single point on those. This sort missed our check against the temperatures at which chlorosilanes begin to exchange Cl for F on fluoride powders, which tests only an order. Over 14 cases, the path's highest point over the free reagent in r²SCAN+rVV10 put 16 of 22 like pairs (73%) in the measured order, where the mark was 75% and chance gives 50%. No other reagent or sort of surface was tested. Si(CH₃)₄, which doesn't react, lay above SiCl₄ on 5 of the 5 fluorides that have both values, where the mark was 5 of 6. No single step's measured barrier was found. RPBE has no dispersion term, so can put a state that dispersion binds, as it does a large adsorbed molecule, far too high. The methods' agreement is therefore also counted without it. A search with twice the effort and another seed led DFT to a highest saddle or a product over 0.1 eV lower in 8 of 28 repeated cases (by up to 1.19 eV), and to another sort of outcome in 3. On bare oxides alone, it found a lower one in 4 of 7. "], "members": [{"member": "0", "note": "F* + AlCl(CH₃)₂ → CH₃* + AlFCl(CH₃). Its own record lists a doubt.", "r²SCAN+rVV10": -0.15, "HSE06-D3(BJ)": -0.17, "rev-vdW-DF2": -0.21, "RPBE": -0.19, "ωB97M-V": -0.18}, {"member": "1", "note": "F* + AlCl(CH₃)₂ → CH₃* + AlFCl(CH₃). Its own record lists a doubt.", "r²SCAN+rVV10": 0.5, "HSE06-D3(BJ)": 0.38, "rev-vdW-DF2": 0.28, "RPBE": 0.1, "ωB97M-V": 0.42}, {"member": "2", "note": "F* + AlCl(CH₃)₂ → CH₃* + AlFCl(CH₃). The forms with several ligands are from one search alone. Other bonds changed too, so its value isn't this step's."}], "agreement": {"margin": 0.03, "all methods but RPBE": {"on_each_member's_sign": {"agree": 2, "disagree": 0}, "on_each_pair's_order": {"agree": 1, "disagree": 0}}, "all methods": {"on_each_member's_sign": {"agree": 2, "disagree": 0}, "on_each_pair's_order": {"agree": 1, "disagree": 0}}, "HSE06-D3(BJ) against r²SCAN+rVV10": {"on_each_member's_sign": {"agree": 2, "disagree": 0}, "on_each_pair's_order": {"agree": 1, "disagree": 0}, "mean_difference": -0.07, "mean_absolute_difference_as_percent_of_the_mean_size": 21.5, "mean_absolute_difference_in_changes_between_members_as_percent_of_their_mean_size": 15.4}, "rev-vdW-DF2 against r²SCAN+rVV10": {"on_each_member's_sign": {"agree": 2, "disagree": 0}, "on_each_pair's_order": {"agree": 1, "disagree": 0}, "mean_difference": -0.14, "mean_absolute_difference_as_percent_of_the_mean_size": 43.1, "mean_absolute_difference_in_changes_between_members_as_percent_of_their_mean_size": 24.6}, "ωB97M-V against r²SCAN+rVV10": {"on_each_member's_sign": {"agree": 2, "disagree": 0}, "on_each_pair's_order": {"agree": 1, "disagree": 0}, "mean_difference": -0.055, "mean_absolute_difference_as_percent_of_the_mean_size": 16.9, "mean_absolute_difference_in_changes_between_members_as_percent_of_their_mean_size": 7.7}, "RPBE against r²SCAN+rVV10": {"on_each_member's_sign": {"agree": 2, "disagree": 0}, "on_each_pair's_order": {"agree": 1, "disagree": 0}, "mean_difference": -0.22, "mean_absolute_difference_as_percent_of_the_mean_size": 67.7, "mean_absolute_difference_in_changes_between_members_as_percent_of_their_mean_size": 55.4}}}]}